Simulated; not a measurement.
{"fragment": "Al(CH3)", "formula": "AlCH3", "face": "Al₃Ta(110)", "about": "Part of a network of reactions for the thermal atomic layer deposition of Al3Ta on itself. The slab was cut from the crystal at rev-vdW-DF2's lattice (a = 3.846, c = 8.550 Å), and is 8.1 Å thick, with its lowest 57% of atoms held and Al outermost. In rev-vdW-DF2 it had the lowest surface energy of 23 endings of 9 low-index faces that aren't polar, each in its smallest cell, at chemical potentials midway between those of the film's equilibria with its two neighbouring solids. In rev-vdW-DF2's tests of this slab with Cl, CO and an adatom, a finer k-mesh than the energies' moved an energy of adsorption by up to 0.01 eV (0.7%), a wider cell (where the site was the same) by 0.01 eV (0.6%), and more held layers by 0.04 eV (2.3%), where the percentages are of those energies' mean size.", "method": "Plane-wave PAW DFT. rev-vdW-DF2 made the structures and vibrations, from starts that learned potentials proposed, and r²SCAN+rVV10, optB88-vdW and RPBE are single points on those structures. optB88-vdW is close kin to rev-vdW-DF2, so their agreement shows little, and RPBE has no dispersion, so it binds large fragments too weakly. A star marks what is adsorbed. Each fragment is alone in its cell on a clean face, where a film that grows is crowded and rough. Energies are electronic, with no zero-point energy unless they say so. The slab is Al66Ta18, with its lowest 48 atoms held, in a cell of 1.40 nm² by 25 Å, with a dipole correction. Its k-mesh is 2×2 shifted for structures and 3×3 for energies, which are extrapolated from a Gaussian smearing of 0.2 eV. Each energy had a search for lower electronic states. rev-vdW-DF2's also tested for a magnet, and the other methods have spin only where it found one. Free molecules and solids were relaxed in rev-vdW-DF2 too, in cells and meshes of their own, and each method has one cutoff for them and the slab. Atoms count as bonded within 1.22 times the sum of their covalent radii plus 0.1 Å, and hollows of different stacking aren't told apart. Wavenumbers are with the slab held still, so by the reduced mass the stretch of a bond to one of its atoms is too low, by up to about half where that atom is much the lighter.", "search": "The learned potential PET-MAD relaxed 40 starts, which were made by docking it at random sites. It then tried 16 changes to the lowest. Another learned potential relaxed 96 more starts. DFT relaxed 3 of the proposed structures.", "known_errors": ["Against 9 binding energies of H, O and small molecules on Ru, Rh and Ir, derived from measurements, the mean absolute error was 0.33 eV (29% of the mean size) in rev-vdW-DF2, 0.49 (43%) in r²SCAN+rVV10, 0.33 (29%) in optB88-vdW and 0.29 (25%) in RPBE. In rev-vdW-DF2, all of them were too strong. RPBE's error is mostly that of NH₃ and two alkanes, which it binds too weakly or not at all. In rev-vdW-DF2, 7 differences between them of over 0.2 eV (0.61 on average) were 25% off, and 100% had the right sign. So rev-vdW-DF2 missed our pass mark (0.2 eV and 25%, with differences under 50% off and 85% right in sign). Trends between faces are barely tested. No measured case had a halogen, a precursor or a large ligand, or was on Mo or a compound.", "In all 26 whole reactions that were checked against tabulated enthalpies (of metal halides, carbonyls and RuO₄), all four methods put the way from the gaseous precursor to the film too far uphill, by a mean 1.6 to 1.9 eV a molecule (47% to 57% of the mean size). Their spread doesn't show this error, and how it's shared among the steps is unknown.", "A random 75 early fragments were searched again, about three times as hard and from another seed. In rev-vdW-DF2 that found a state over 0.1 eV lower (3% of a mean formation energy) in 6 of them, by at most 0.8 eV. The larger ones among them had had about 50 to 65 starts on PET-MAD, where later ones have 112."], "formation_energy_eV": {"reaction": "Al(solid) + CH4(g) → Al(CH3)* + 0.5 H2(g)", "rev-vdW-DF2": 0.64, "r²SCAN+rVV10": 0.68, "optB88-vdW": 0.58, "RPBE": 0.87, "range": "0.29 eV, 42% of their mean size (0.10 eV without RPBE)", "signs": "agree"}, "in_rev-vdW-DF2": {"bonded": "Al to 4 Al and 1 Ta", "bonds_to_the_slab_Å": {"Al1–Ta(s)": [2.62], "Al1–Al(s)": [2.71, 2.77, 3.06, 3.15]}, "own_bonds_Å": {"Al1–C2": 1.97, "C2–H3": 1.1, "C2–H4": 1.1, "C2–H5": 1.1}, "bader_charge_e": 0.24, "bader_charges_e": {"Al1": 0.95, "C2": -0.73, "H3": 0.01, "H4": 0.01, "H5": 0.01}, "work_function_eV": {"clean": 4.01, "with_it": 3.97}, "d_band_centre_of_the_bonded_atoms_when_clean_eV": 0.47, "largest_move_of_a_slab_atom_Å": 0.17, "wavenumbers_cm-1": "39 50 91 108 130 219 614 628 639 1167 1390 1396 2929 3003 3022", "poses_and_their_eV_above_it_on_the_structures_mesh": [["Al to 4 Al and 1 Ta", 0.0], ["Al to 5 Al", 0.05]], "structure_Å": "Al1 0.00 0.00 1.33; C2 0.06 -0.38 3.26; H3 -0.17 0.51 3.86; H4 1.06 -0.73 3.54; H5 -0.66 -1.18 3.52; Ta(s) -0.10 -0.28 -1.28; Al(s) 1.29 -2.42 -0.03; Al(s) -1.46 1.99 0.07; Al(s) -1.48 -2.42 -0.03; Al(s) 1.30 2.03 0.10"}, "run_times": ["a search for a fragment's poses with the learned potential PET-MAD (89 atoms): 220 s on 16 vCPUs (Intel Xeon).", "relaxations with a learned potential, and not DFT (89 atoms): 13 s on one shared H100.", "rev-vdW-DF2 relaxation of a slab, 4 runs (84 to 89 atoms): 35 to 251 s each on 16 vCPUs (AMD EPYC).", "rev-vdW-DF2 single point on a slab, with a search for lower electronic states, 4 runs (84 to 89 atoms): 18 to 656 s each on 16 vCPUs (AMD EPYC, Intel Xeon).", "r²SCAN+rVV10 single point on a slab, with a search for lower electronic states, 2 runs (84 to 89 atoms): 126 to 135 s each on 16 vCPUs (AMD EPYC).", "optB88-vdW single point on a slab, with a search for lower electronic states, 2 runs (84 to 89 atoms): 29 to 53 s each on 16 vCPUs (AMD EPYC).", "RPBE single point on a slab, with a search for lower electronic states, 2 runs (84 to 89 atoms): 28 to 152 s each on 16 vCPUs (AMD EPYC, Intel Xeon).", "rev-vdW-DF2 force constants of an adsorbate by finite differences in the DFT code (89 atoms): 389 s on 16 vCPUs (AMD EPYC)."]}